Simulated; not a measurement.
{"formula": "SrNi2As2", "space_group": "I4/mmm", "property": "vacancy", "of": {"defect": "Ni vacancy", "charge": 0}, "method": {"name": "r²SCAN supercell, relaxed in a fixed cell", "program": "dft", "known_error": "In 25 pure metals the vacancy's energy was 0.3 eV from the measured one on average and up to 1.1 eV off; no alloy or metallic compound was checked, and of magnetic compounds only two oxides, whose O vacancies were 0.3 and 0.9 eV too high."}, "notes": ["It is in a supercell of 60 atoms that repeats every 11.0 Å.", "In the compound the chemical potential of Ni is at most its element's, and wherever it is lower, the vacancy costs less by as much."], "values": {"formation_energy_with_its_atom_put_in_its_element_eV": 0.56, "the_same_with_no_atom_moved_eV": 0.69, "element_as": "ferromagnetic fcc Ni (space group Fm-3m)", "change_of_net_moment_muB": 0.0}, "structure": {"cell": {"a": 4.082, "c": 10.959}, "sites": [["Sr", "2a", 0, 0, 0], ["Ni", "4d", 0, 0.5, 0.25], ["As", "4e", 0, 0, 0.3543]], "relaxed_in": "r²SCAN", "starting_structure": "a calculated one from the Materials Project"}, "ground_state": {"method": "r²SCAN", "program": "dft", "energy_above_hull_meV_per_atom": 0, "magnetic_order": "none"}, "notes_on_the_results": {"notes": ["Relaxing moves the nearest atoms: 4 As by 0.10 Å inwards.", "A learned potential (PET-OMat) gave DFT its first guess, and found no other low minimum by pushing the atoms around this vacancy."]}, "run_times": {"this_property": ["The learned potential PET-OMat, relaxations of a supercell with a vacancy (59 atoms, 1 defect position): 78 s on 16 vCPUs (AMD EPYC).", "r²SCAN relaxation in a fixed cell, 2 runs (16 k-points, 4 steps): 42 s (59 atoms) and 46 s (60 atoms) on 16 vCPUs (AMD EPYC).", "r²SCAN single point, 4 runs (59 atoms): from 36 s (16 k-points) to 2.6 min (144 k-points) on 16 vCPUs (AMD EPYC), summing to 5.2 min.", "r²SCAN single point, 2 runs (5 atoms): 9 s (192 k-points) and 16 s (1,728 k-points) on 4 vCPUs (AMD EPYC).", "Together these used 2.1 vCPU-hours.", "Its runs, timed or not, include those on the perfect crystal, but not any shared ones behind its element's energy."]}}